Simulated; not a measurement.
{"formula": "P", "space_group": "P-1", "property": "point defect", "of": {"defect": "interstitial Cu"}, "method": {"name": "DD-RSH-CAM supercell at one k-point, with the atoms held where r²SCAN+rVV10 left them after a search in PBEsol, and corrected for its size", "program": "VASP 6.6.1, with our DFT code for the band gap and the permittivities, and pydefect 0.10.1 for the correction", "known_error": "Only four levels of V to Ni in semiconductors were checked, which were 0.5 eV from measured ones on average and up to 1.2."}, "notes": ["Charges from +3 to −1 were calculated, in a supercell of 84 atoms whose images lie 12.4 Å apart. There, at one mean-value k-point, away from Γ, VASP relaxed 13 defect structures with PBEsol, and then, with r²SCAN+rVV10, the best at each charge that the defect held. A relaxation stops, often at its first step in the second functional, once it is predicted to gain under 4 meV more in the first or 8 meV in the second, and that gain is counted. One that runs out of steps may have up to 50 meV left. The size correction (after Kumagai and Oba) uses a static permittivity of 6.2 to 10.4 by axis.", "VASP then ran DD-RSH-CAM on three of the defect's structures and on the perfect cell, with the atoms held. Those are the states that were stable in r²SCAN or might become so, with any other spin that lay lowest in PBEsol but that neither of the two could hold, and the hybrid hasn't tested any other charge. The valence-band top is the perfect cell's highest level, moved by r²SCAN's step from its k-point to the true top, and the gap of 2.5 eV is DD-RSH-CAM's by our DFT code. DD-RSH-CAM's share of exact exchange falls from 100% at short range to 13% at long range, which is the inverse of the crystal's electronic permittivity, and is half way between at 0.4 Å.", "Each charge's spin was chosen at a k-point that splits degenerate levels, and in PBEsol unless another came close there, so a higher one may be the true one. Only its likeliest places were calculated, so a lower one may have been missed. Only the nearest neighbours are listed, so longer bonds may be left out.", "The remaining notes are on the crystal's structure and ground state.", "The gap in r²SCAN+rVV10 is typically 20 to 30% too narrow, by our tests."], "caution": "Some of these results are doubtful; see the notes after them.", "values": {"host_band_gap_eV": 2.51, "stable_charges": [1, 0, -1], "transition_levels": [{"charges": "+1/0", "above_valence_band_eV": null, "below_conduction_band_eV": null}, {"charges": "0/-1", "above_valence_band_eV": null, "below_conduction_band_eV": null}]}, "structure": {"cell": {"a": 7.134, "b": 11.684, "c": 12.376, "alpha": 105.01, "beta": 107.13, "gamma": 96.34}, "sites": [["P", "2i", 0.0042, 0.4296, 0.3366], ["P", "2i", 0.0362, 0.9495, 0.4209], ["P", "2i", 0.0379, 0.1029, 0.3457], ["P", "2i", 0.0369, 0.4732, 0.7955], ["P", "2i", 0.0467, 0.9887, 0.8463], ["P", "2i", 0.0822, 0.4172, 0.0656], ["P", "2i", 0.1193, 0.8342, 0.9082], ["P", "2i", 0.181, 0.2699, 0.1344], ["P", "2i", 0.2305, 0.6585, 0.3328], ["P", "2i", 0.2344, 0.8273, 0.6478], ["P", "2i", 0.2422, 0.7243, 0.7733], ["P", "2i", 0.2506, 0.1858, 0.6565], ["P", "2i", 0.2574, 0.7756, 0.2233], ["P", "2i", 0.2898, 0.3689, 0.3291], ["P", "2i", 0.2981, 0.2406, 0.8481], ["P", "2i", 0.3635, 0.0808, 0.9054], ["P", "2i", 0.3842, 0.6705, 0.089], ["P", "2i", 0.4038, 0.499, 0.129], ["P", "2i", 0.4627, 0.5449, 0.3249], ["P", "2i", 0.4889, 0.9737, 0.7723], ["P", "2i", 0.489, 0.0825, 0.65]], "relaxed_in": "r²SCAN+rVV10", "starting_structure": "a calculated one from the Materials Project"}, "ground_state": {"method": "r²SCAN+rVV10", "program": "our DFT code", "energy_above_hull_meV_per_atom": 0, "magnetic_order": "none"}, "notes_on_the_results": {"notes": ["A carrier is widely spread in the hybrid. In so small a cell its exchange with itself and the size correction then make its level too deep, so that isn't settled.", "As the Fermi level rises through the gap, the defect's charge goes from +1 to 0, then −1. (+1/0) isn't settled, and came out 2.23 eV above the valence-band top and 0.28 eV below the conduction-band bottom. (0/−1) isn't settled, and came out 2.26 eV above the valence-band top and 0.25 eV below the conduction-band bottom.", "Counting from the valence-band top, the study from r²SCAN+rVV10's energies, in HSE06's gap of 2.3 eV, has (+1/−1) at 2.08 eV. That puts (+1/−1) 0.26 eV below HSE06's conduction-band bottom.", "At a charge of +1, it has 3 P at 2.21 to 2.24 Å. At a charge of 0, with one unpaired electron, it has 3 P at 2.19 to 2.23 Å. At a charge of −1, it has 3 P at 2.22 to 2.32 Å, and one P atom has moved 0.7 Å towards it.", "At a charge of 0 a carrier has a wide orbital, which in so small a cell gains up to 0.19 eV too much by exchange with itself, so it may be bound that much less.", "At a charge of +3 at least one starting structure didn't settle, or rearranged the whole cell, and is left out. Where Cu has a partly filled d or f shell, its levels are less sure, since its structures and spins come from semilocal functionals, and a hybrid too can misplace such a shell."]}, "run_times": {"this_property": ["Our DFT code, r²SCAN DFPT permittivity and Born charges with their ground state (42 atoms, 24 k-points, further k-points of its own for the field's response): 2.6 min on 16 vCPUs (AMD EPYC).", "Our DFT code, RPA@r²SCAN dielectric matrix at one q-point with its ground state (42 atoms, 2 k-points, 3,890 empty bands, 100 eV screening cutoff): 9.3 min on 16 vCPUs (AMD EPYC).", "Our DFT code, DD-RSH-CAM single point (42 atoms, 6 k-points): 2.0 min on 32 vCPUs (AMD EPYC).", "Our DFT code, DD-RSH-CAM's screened stand-in single point with band energies (42 atoms, 6 k-points, bands at 8 k-points): 6.7 min on 32 vCPUs (AMD EPYC).", "Our DFT code, r²SCAN single point, 2 runs (42 atoms): 10 s (12 k-points) and 19 s (48 k-points) on 16 vCPUs (AMD EPYC).", "Our DFT code, r²SCAN single point with band energies, 4 runs (42 atoms, 12 k-points): from 16 s (bands at 15 k-points) to 51 s (bands at 74 k-points) on 16 vCPUs (AMD EPYC), summing to 2.4 min.", "Our DFT code, HSE06 single point with band energies (42 atoms, 6 k-points, bands at 8 k-points): 7.3 min on 32 vCPUs (AMD EPYC).", "Our DFT code, r²SCAN single point with band energies (42 atoms, 24 k-points, bands at 4 k-points): 14 s on 16 vCPUs (AMD EPYC).", "Our DFT code, r²SCAN DFPT Γ-point phonons, permittivity and Born charges with their ground state (42 atoms, 24 k-points, further k-points of its own for the field's response): 6.0 min on 16 vCPUs (AMD EPYC).", "pydefect, finite-size charge corrections, 16 runs: 2 to 4 s each on 4 vCPUs (AMD EPYC), summing to 52 s.", "Its runs, timed or not, include those on the perfect crystal, and the semilocal search for the defect's structures."]}}